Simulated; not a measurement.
{"formula": "Mg3IrO6", "space_group": "R-3", "property": "shifts of the vibrations at Γ with pressure", "method": {"name": "harmonic modes at Γ, from force constants by displacements in r²SCAN, in cells with 2% less and more volume, with the shape and atoms relaxed, in the same magnetic order", "program": "The DFT code, with our own scripts for the modes and their slopes", "known_error": "We haven't tested a magnet's slopes against measurement, but in 14 insulators without moments, half of 62 measured slopes, all under 10 cm⁻¹ per GPa, were met within 0.4."}, "notes": ["A Grüneisen parameter is −d ln ν/d ln V, and a slope is that times the frequency over the bulk modulus, both at zero pressure and 0 K.", "In our tests, two codes' Grüneisen parameters differed by up to 0.15 for lines above 170 cm⁻¹, and mostly by up to 0.4 for those from 90 to 150, and none under 90 was compared. For a line near 90 cm⁻¹ that pressure softens fast, they were −5.9 and −4.4.", "Polar modes are taken at their transverse frequencies.", "The values leave out spin–orbit coupling.", "The remaining notes are on the crystal's structure and ground state.", "With spin–orbit coupling a gap in r²SCAN is usually too narrow, so it needn't be nearer the real one than the gap without.", "The magnetic orders were compared without spin–orbit coupling, which is strong on Ir, and can change which is lowest.", "r²SCAN can choose the wrong magnetic order, or give one to a crystal that really has none."], "caution": "The crystal's structure or ground state is in some doubt; see the notes after the results.", "structure": {"cell": {"a": 8.581, "c": 10.18}, "sites": [["Mg", "18f", 0.0423, 0.2676, 0.2072], ["Ir", "3a", 0, 0, 0], ["Ir", "3b", 0, 0, 0.5], ["O", "18f", 0.0239, 0.1867, 0.8837], ["O", "18f", 0.024, 0.2005, 0.3991]], "relaxed_in": "r²SCAN", "starting_structure": "a calculated one from the Alexandria database"}, "values": {"highest_mode_slope_cm-1_per_GPa": 5.2, "highest_mode_gruneisen_parameter": 0.95, "least_gruneisen_parameter_of_modes_from_50_cm-1": 0.2, "modes": [{"frequency_cm-1": 119, "symmetry": "Eu", "allowed_in": "infrared", "gruneisen_parameter": 0.7, "slope_cm-1_per_GPa": 0.6, "kinetic_energy_and_motion": "Ir 76%"}, {"frequency_cm-1": 128, "symmetry": "Au", "allowed_in": "infrared", "gruneisen_parameter": 0.2, "slope_cm-1_per_GPa": 0.2, "kinetic_energy_and_motion": "Ir 75%"}, {"frequency_cm-1": 200, "symmetry": "Eu", "allowed_in": "infrared", "gruneisen_parameter": 0.81, "slope_cm-1_per_GPa": 1.1, "kinetic_energy_and_motion": "Mg 62%, O 31%"}, {"frequency_cm-1": 206, "symmetry": "Eg", "allowed_in": "Raman", "gruneisen_parameter": 4.38, "slope_cm-1_per_GPa": 6.3, "kinetic_energy_and_motion": "O 58%, Mg 42%"}, {"frequency_cm-1": 239, "symmetry": "Au", "allowed_in": "infrared", "gruneisen_parameter": 1.11, "slope_cm-1_per_GPa": 1.8, "kinetic_energy_and_motion": "Mg 82%"}, {"frequency_cm-1": 244, "symmetry": "Eg", "allowed_in": "Raman", "gruneisen_parameter": 1.66, "slope_cm-1_per_GPa": 2.8, "kinetic_energy_and_motion": "O 88%"}, {"frequency_cm-1": 256, "symmetry": "Ag", "allowed_in": "Raman", "gruneisen_parameter": 1.55, "slope_cm-1_per_GPa": 2.8, "kinetic_energy_and_motion": "Mg 59%, O 41%"}, {"frequency_cm-1": 261, "symmetry": "Eu", "allowed_in": "infrared", "gruneisen_parameter": 2.76, "slope_cm-1_per_GPa": 5.0, "kinetic_energy_and_motion": "Mg 65%, O 28%; stretches Mg–O"}, {"frequency_cm-1": 263, "symmetry": "Ag", "allowed_in": "Raman", "gruneisen_parameter": 1.05, "slope_cm-1_per_GPa": 1.9, "kinetic_energy_and_motion": "O 96%"}, {"frequency_cm-1": 266, "symmetry": "Au", "allowed_in": "infrared", "gruneisen_parameter": 1.25, "slope_cm-1_per_GPa": 2.3, "kinetic_energy_and_motion": "Mg 57%, Ir 26%, O 18%"}, {"frequency_cm-1": 269, "symmetry": "Eg", "allowed_in": "Raman", "gruneisen_parameter": 1.13, "slope_cm-1_per_GPa": 2.1, "kinetic_energy_and_motion": "Mg 70%, O 30%"}, {"frequency_cm-1": 269, "symmetry": "Ag", "allowed_in": "Raman", "gruneisen_parameter": 1.92, "slope_cm-1_per_GPa": 3.6, "kinetic_energy_and_motion": "Mg 81%, O 19%"}, {"frequency_cm-1": 283, "symmetry": "Au", "allowed_in": "infrared", "gruneisen_parameter": 1.37, "slope_cm-1_per_GPa": 2.7, "kinetic_energy_and_motion": "O 60%, Mg 34%"}, {"frequency_cm-1": 298, "symmetry": "Eu", "allowed_in": "infrared", "gruneisen_parameter": 1.42, "slope_cm-1_per_GPa": 2.9, "kinetic_energy_and_motion": "Mg 50%, O 34%, Ir 16%"}, {"frequency_cm-1": 323, "symmetry": "Au", "allowed_in": "infrared", "gruneisen_parameter": 1.27, "slope_cm-1_per_GPa": 2.8, "kinetic_energy_and_motion": "O 88%; stretches Mg–O"}, {"frequency_cm-1": 333, "symmetry": "Ag", "allowed_in": "Raman", "gruneisen_parameter": 2.24, "slope_cm-1_per_GPa": 5.2, "kinetic_energy_and_motion": "O 62%, Mg 38%; stretches Mg–O"}, {"frequency_cm-1": 336, "symmetry": "Eg", "allowed_in": "Raman", "gruneisen_parameter": 1.7, "slope_cm-1_per_GPa": 4.0, "kinetic_energy_and_motion": "Mg 83%, O 17%"}, {"frequency_cm-1": 347, "symmetry": "Eu", "allowed_in": "infrared", "gruneisen_parameter": 0.93, "slope_cm-1_per_GPa": 2.2, "kinetic_energy_and_motion": "O 62%, Mg 28%"}, {"frequency_cm-1": 348, "symmetry": "Ag", "allowed_in": "Raman", "gruneisen_parameter": 0.76, "slope_cm-1_per_GPa": 1.8, "kinetic_energy_and_motion": "Mg 96%; stretches Mg–O"}, {"frequency_cm-1": 355, "symmetry": "Eg", "allowed_in": "Raman", "gruneisen_parameter": 1.4, "slope_cm-1_per_GPa": 3.4, "kinetic_energy_and_motion": "Mg 76%, O 24%"}, {"frequency_cm-1": 362, "symmetry": "Eu", "allowed_in": "infrared", "gruneisen_parameter": 1.13, "slope_cm-1_per_GPa": 2.9, "kinetic_energy_and_motion": "O 88%"}, {"frequency_cm-1": 386, "symmetry": "Au", "allowed_in": "infrared", "gruneisen_parameter": 2.34, "slope_cm-1_per_GPa": 6.3, "kinetic_energy_and_motion": "O 72%, Mg 27%; stretches Mg–O"}, {"frequency_cm-1": 397, "symmetry": "Au", "allowed_in": "infrared", "gruneisen_parameter": 1.61, "slope_cm-1_per_GPa": 4.4, "kinetic_energy_and_motion": "O 66%, Mg 26%; stretches Mg–O"}, {"frequency_cm-1": 412, "symmetry": "Eu", "allowed_in": "infrared", "gruneisen_parameter": 1.69, "slope_cm-1_per_GPa": 4.8, "kinetic_energy_and_motion": "O 55%, Mg 36%; stretches Mg–O"}, {"frequency_cm-1": 425, "symmetry": "Eg", "allowed_in": "Raman", "gruneisen_parameter": 1.01, "slope_cm-1_per_GPa": 3.0, "kinetic_energy_and_motion": "O 91%; stretches Mg–O"}, {"frequency_cm-1": 433, "symmetry": "Ag", "allowed_in": "Raman", "gruneisen_parameter": 1.1, "slope_cm-1_per_GPa": 3.3, "kinetic_energy_and_motion": "O 98%"}, {"frequency_cm-1": 451, "symmetry": "Ag", "allowed_in": "Raman", "gruneisen_parameter": 1.44, "slope_cm-1_per_GPa": 4.5, "kinetic_energy_and_motion": "O 83%, Mg 17%; stretches Mg–O"}, {"frequency_cm-1": 455, "symmetry": "Eu", "allowed_in": "infrared", "gruneisen_parameter": 1.27, "slope_cm-1_per_GPa": 4.0, "kinetic_energy_and_motion": "O 79%; stretches Mg–O"}, {"frequency_cm-1": 479, "symmetry": "Eg", "allowed_in": "Raman", "gruneisen_parameter": 1.39, "slope_cm-1_per_GPa": 4.6, "kinetic_energy_and_motion": "O 93%; stretches Mg–O"}, {"frequency_cm-1": 480, "symmetry": "Au", "allowed_in": "infrared", "gruneisen_parameter": 0.72, "slope_cm-1_per_GPa": 2.4, "kinetic_energy_and_motion": "O 67%, Mg 24%"}, {"frequency_cm-1": 592, "symmetry": "Au", "allowed_in": "infrared", "gruneisen_parameter": 1.37, "slope_cm-1_per_GPa": 5.6, "kinetic_energy_and_motion": "O 87%; stretches Ir–O and Mg–O"}, {"frequency_cm-1": 619, "symmetry": "Eu", "allowed_in": "infrared", "gruneisen_parameter": 1.31, "slope_cm-1_per_GPa": 5.6, "kinetic_energy_and_motion": "O 92%; stretches Ir–O and Mg–O"}, {"frequency_cm-1": 655, "symmetry": "Eg", "allowed_in": "Raman", "gruneisen_parameter": 1.16, "slope_cm-1_per_GPa": 5.3, "kinetic_energy_and_motion": "O 99%; stretches Ir–O"}, {"frequency_cm-1": 655, "symmetry": "Eu", "allowed_in": "infrared", "gruneisen_parameter": 1.14, "slope_cm-1_per_GPa": 5.2, "kinetic_energy_and_motion": "O 90%; stretches Ir–O"}, {"frequency_cm-1": 673, "symmetry": "Au", "allowed_in": "infrared", "gruneisen_parameter": 1.2, "slope_cm-1_per_GPa": 5.6, "kinetic_energy_and_motion": "O 94%; stretches Ir–O"}, {"frequency_cm-1": 703, "symmetry": "Eg", "allowed_in": "Raman", "gruneisen_parameter": 1.12, "slope_cm-1_per_GPa": 5.5, "kinetic_energy_and_motion": "O 99%; stretches Ir–O"}, {"frequency_cm-1": 745, "symmetry": "Ag", "allowed_in": "Raman", "gruneisen_parameter": 0.86, "slope_cm-1_per_GPa": 4.5, "kinetic_energy_and_motion": "O 98%; stretches Ir–O and Mg–O"}, {"frequency_cm-1": 781, "symmetry": "Ag", "allowed_in": "Raman", "gruneisen_parameter": 0.95, "slope_cm-1_per_GPa": 5.2, "kinetic_energy_and_motion": "O 99%; stretches Ir–O and Mg–O"}], "bulk_modulus_GPa": 144, "percent_change_of_axes_for_1_percent_of_volume": {"a": 0.3, "c": 0.4}}, "ground_state": {"method": "r²SCAN", "program": "dft", "energy_above_hull_meV_per_atom": 27, "magnetic_order": "ferrimagnetic"}, "notes_on_the_results": {"notes": ["A separate calculation of its harmonic spectrum, by frozen waves, found no imaginary mode at its own wavevectors.", "The remaining notes are on the crystal's structure and ground state.", "Its opposed Ir moments are equal, as in an antiferromagnet, and it counts as ferrimagnetic only because no symmetry relates their sites.", "Without a U, the gap in r²SCAN of a compound with moments on an open d shell can be several times too narrow."]}, "run_times": {"this_property": ["r²SCAN relaxation in a fixed cell, 5 runs (20 atoms, 196 k-points, spin-polarised): from 15 s (1 step) to 24 s (4 steps) on 16 vCPUs (AMD EPYC), summing to 92 s.", "r²SCAN finite-difference Γ-point phonons with their ground state, 3 runs (20 atoms, 196 k-points, spin-polarised): 4.5 to 7.3 min each on 16 vCPUs (AMD EPYC), summing to 19 min.", "Together these used 5.5 vCPU-hours."]}}